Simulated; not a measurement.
{"formula": "Na2TcF6", "space_group": "P-3m1", "property": "orbital make-up of the electronic states", "method": {"name": "r²SCAN, with Löwdin's projections of the states", "program": "our DFT code", "known_error": "In our tests on 61 crystals, our DFT code and VASP agreed within 0.05 eV on a centre and 1 point on a share nine times in ten, but another choice of orbitals often changes a share by 10 to 60% of itself, and typically moves a centre by 0.1 eV, or by 0.3 for an early metal's d and 0.7 for a metal's p."}, "notes": ["Our DFT code projects the states on free atoms' orbitals, made orthogonal by Löwdin's method, and our own script averages over energy, so counts and shares are approximate.", "A shell's centre is the mean energy of the middle 80% of its filled states, over all its element's atoms, and its marks are the means around their 10% and 90% points. Its count includes its share of the bonds, so a formally empty shell has one too.", "What a shell has below the lowest energy that is counted, as in the 2s bands of N, O and F, is left out, so its count can be short.", "Energies are from the valence-band top, and states are counted down to −12 eV. A shell may have gaps between its marks, so its centre is a mean and needn't be a level. Weight in a distant band can pull a mark far out, and the centre too.", "The shares of the highest filled and the lowest empty state are means over any states that are degenerate with them. Those within 0.3 eV can differ, since a flatter band nearby can outweigh that state.", "The rest of the states lies in shells that aren't named, such as most elements' outer s, or in no orbital, as between the atoms. Most metals' empty p shells aren't projected on, so their neighbours' counts and shares take in part of that weight.", "The remaining notes are on the crystal's structure and ground state.", "r²SCAN can choose the wrong magnetic order, or give one to a crystal that really has none."], "caution": "The crystal's structure or ground state is in some doubt; see the notes after the results.", "structure": {"cell": {"a": 5.543, "c": 4.332}, "sites": [["Na", "2d", "1/3", "2/3", 0.3456], ["Tc", "1a", 0, 0, 0], ["F", "6i", 0.1695, 0.8305, 0.7575]], "relaxed_in": "r²SCAN", "starting_structure": "a calculated one from the Materials Project"}, "values": {"filled_shells": {"Tc 4d": {"electrons_per_atom": 4.5, "centre_eV": -3.33, "lower_mark_eV": -6.3, "upper_mark_eV": -0.1}, "F 2p": {"electrons_per_atom": 5.6, "centre_eV": -4.11, "lower_mark_eV": -6.0, "upper_mark_eV": -2.8}}, "shares_within_0.3_eV_of_the_valence_band_top_percent": {"Tc 4d": 64, "F 2p": 34, "the rest": 2}, "shares_within_0.3_eV_of_the_conduction_band_bottom_percent": {"Tc 4d": 81, "F 2p": 17, "the rest": 1}, "shares_of_the_highest_filled_state_percent": {"Tc 4d": 62, "F 2p": 37, "the rest": 1}, "shares_of_the_lowest_empty_state_percent": {"Tc 4d": 82, "F 2p": 16, "the rest": 2}}, "ground_state": {"method": "r²SCAN", "program": "our DFT code", "energy_above_hull_meV_per_atom": 85, "magnetic_order": "antiferromagnetic"}, "notes_on_the_results": {"notes": ["The remaining notes are on the crystal's structure and ground state.", "The crystal lies 85 meV per atom above another structure of this formula, one from OQMD in space group P4_2/mnm.", "Without a U, the gap in r²SCAN of a compound with moments on an open d shell can be several times too narrow."]}, "run_times": {"this_property": ["Our DFT code, r²SCAN single point with density of states (18 atoms, 6×6×6 k-mesh, 12×12×12 k-mesh for the density of states, spin-polarised): 71 s on 16 vCPUs (AMD EPYC)."]}}